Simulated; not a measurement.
{"formula": "MgCl2·2H2O", "space_group": "C2/m", "property": "band gap", "method": {"name": "HSE06, without phonons or spin–orbit coupling, but for the values that name the coupling", "program": "dft"}, "structure": {"cell": {"a": 7.2, "b": 8.464, "c": 3.627, "beta": 98.17}, "sites": [["Mg", "2a", 0, 0, 0], ["O", "4g", 0, 0.2385, 0], ["H", "8j", 0.0836, 0.3072, 0.1628], ["Cl", "4i", 0.2451, 0, 0.5536]], "relaxed_in": "r²SCAN+rVV10", "starting_structure": "a measured one from the Crystallography Open Database"}, "values": {"band_gap_eV": 6.96, "gap_type": "direct", "valence_top_at": "Γ", "conduction_bottom_at": "Γ", "least_direct_gap_eV": 6.96, "band_gap_with_spin_orbit_eV": 6.96}, "ground_state": {"method": "r²SCAN+rVV10", "program": "dft", "energy_above_hull_meV_per_atom": 0, "band_gap_eV": 6.09, "magnetic_order": "none"}, "notes_on_the_results": {"notes": ["Spin–orbit coupling doesn't change the gap in r²SCAN on this structure, and so is taken not to change HSE06's."], "on_the_method": {"known_error": "In our tests on 19 crystals other than halides to which it gave over 6 eV, HSE06 missed the measured gap, mostly an edge of absorption, by 0.65 eV on average, and was usually too narrow."}}, "run_times": {"this_property": ["HSE06 single point with band energies (9 atoms, 54 k-points, bands at 5 k-points): 8 s on 16 vCPUs (AMD EPYC).", "r²SCAN single point, 2 runs (9 atoms): 6 s (96 k-points) and 11 s (360 k-points) on 4 vCPUs (AMD EPYC).", "r²SCAN single point with band energies, 2 runs (9 atoms, 96 k-points): 6 s (bands at 5 k-points) and 11 s (bands at 158 k-points) on 4 vCPUs (AMD EPYC).", "r²SCAN+SOC single point with band energies (9 atoms, 96 k-points, with a search for the band edges over many further k-points): 7 s on 16 vCPUs (AMD EPYC).", "Together these used 6.3 vCPU-minutes.", "Of these, the runs added for a study of the band edges with spin–orbit coupling (methods run: r²SCAN, r²SCAN+SOC) used 4.1 vCPU-minutes.", "A calculation may also rest on runs that weren't added for it."]}}